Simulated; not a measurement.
{"formula": "K2Ru(NO)(NO2)2Cl3", "space_group": "P2_1/m", "property": "band gap under pressure", "method": {"name": "r²SCAN, from cells of slightly less and more volume with the shape and atoms relaxed, at 0 K", "program": "dft", "known_error": "In our tests of r²SCAN on nine mostly stiff crystals without moments, the gap's dE/d ln V was on average 1.0 eV from the measured one and its dE/dP 7 meV per GPa, though a soft crystal's error per GPa can be many times that."}, "notes": ["The remaining notes are on the crystal's structure and ground state.", "The gap in r²SCAN is typically 20 to 30% too narrow, by our tests."], "caution": "Some of these results are doubtful; see the notes after them.", "values": {"gap_slope_with_pressure_meV_per_GPa": -32.8, "gap_slope_with_log_volume_eV": 0.47, "least_direct_gap_slope_with_log_volume_eV": 0.4, "hydrostatic_bulk_modulus_GPa": 14.4}, "structure": {"cell": {"a": 6.897, "b": 7.653, "c": 10.322, "beta": 102.59}, "sites": [["K", "2e", 0.1047, 0.25, 0.1308], ["K", "2e", 0.7152, 0.25, 0.469], ["Ru", "2e", 0.385, 0.25, 0.7642], ["N", "2e", 0.5014, 0.25, 0.9311], ["N", "4f", 0.1953, 0.0565, 0.803], ["Cl", "2e", 0.208, 0.25, 0.5441], ["Cl", "4f", 0.4, 0.5258, 0.294], ["O", "2e", 0.5629, 0.25, 0.0434], ["O", "4f", 0.1304, 0.5561, 0.7206], ["O", "4f", 0.1542, 0.0526, 0.9141]], "relaxed_in": "r²SCAN", "starting_structure": "a measured one from the Crystallography Open Database"}, "ground_state": {"method": "r²SCAN", "program": "dft", "energy_above_hull_meV_per_atom": 37, "band_gap_eV": 2.44, "magnetic_order": "none"}, "notes_on_the_results": {"notes": ["With 2% less and more volume (steps of 0.02 in ln V), and the shape and atoms relaxed, the pressure changes by +0.31 and −0.27 GPa, which is a bulk modulus of 14.4 GPa. Each 1% of volume changes a by 0.48%, b by 0.03% and c by 0.39%, and the angles too.", "The r²SCAN gap changes by −10 meV when squeezed and by +9 meV when stretched, so dE/d ln V is 0.47 eV and dE/dP is −32.8 meV per GPa.", "The least direct gap changes by −9 meV when squeezed and by +7 meV when stretched, so its dE/d ln V is 0.40 eV and its dE/dP is −27.6 meV per GPa.", "A slope of under 1 eV in the volume is within the method's error, so even its sign is unsure.", "The remaining notes are on the crystal's structure and ground state.", "The crystal's relaxation began in space group P-1 with 28 atoms in the primitive cell, and ended within 0.03 Å of the higher symmetry of space group P2_1/m."]}, "run_times": {"this_property": ["r²SCAN relaxation in a fixed cell, 11 runs (28 atoms, 80 k-points): from 26 s (1 step) to 97 s (10 steps) on 16 vCPUs (AMD EPYC), summing to 10 min.", "r²SCAN single point with band energies, 3 runs (28 atoms, bands at 39 k-points): from 13 s to 16 s (both of those: 18 k-points) on 16 vCPUs (AMD EPYC), summing to 44 s.", "Together these used 2.9 vCPU-hours."]}}